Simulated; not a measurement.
{"formula": "BiNb3(PO4)6", "space_group": "R3", "property": "second-order optical susceptibility", "method": {"name": "r²SCAN perturbation theory to third order, for the electrons at low frequency with the ions held", "program": "The DFT code, with our own scripts for the figures over directions", "known_error": "In our tests on 17 crystals with gaps over 1.5 eV in r²SCAN, a main entry was typically 15% from the one measured with infrared light and at worst 3 times it, in NaNO₂, and small entries were far rougher."}, "notes": ["The response has local fields but no excitons, and keeps r²SCAN's own gap, which is about 2.9 eV on its k-mesh, though a mesh can miss the band edges.", "d is half of χ⁽²⁾, in Voigt's notation with x along a and z along c. Symmetry, and Kleinman's at low frequency, gives the entries that aren't listed, and all change sign in the inverted crystal.", "A powder's d is Kurtz and Perry's root mean square over orientations, which ignores phase matching. The largest d is a size, without its sign.", "Miller's ratio is the powder's d over the cube of the mean linear susceptibility.", "Where a cation has a lone pair, as Pb, Bi and Sn can, r²SCAN can greatly overstate the polar distortion, as it did in PbTiO₃ and Sn₂P₂S₆.", "The tests that give the known error had no compound of Bi.", "The values leave out spin–orbit coupling."], "values": {"powder_d_pm_per_V": 1.58, "largest_d_with_pump_and_harmonic_polarised_alike_pm_per_V": 2.17, "light_polarised_for_that_d": "at θ = 74° from z and φ = −15° from x", "d_pm_per_V": {"d33": -2.06, "d11": 1.28, "d22": 1.22, "d31": 0.84}, "refractive_indices_for_light_polarised": {"across c": 1.859, "along c": 1.823}, "miller_ratio_pm_per_V": 0.113}, "structure": {"cell": {"a": 8.758, "c": 22.459}, "sites": [["Bi", "3a", 0, 0, -0.0001], ["Nb", "3a", 0, 0, 0.2231], ["Nb", "3a", 0, 0, 0.5047], ["Nb", "3a", 0, 0, 0.7228], ["P", "9b", 0.0457, 0.3791, 0.7817], ["P", "9b", 0.0783, 0.6922, 0.2803], ["O", "9b", 0.0231, 0.2037, 0.4608], ["O", "9b", 0.021, 0.8328, 0.2747], ["O", "9b", 0.0599, 0.2111, 0.7702], ["O", "9b", 0.0666, 0.2326, 0.0628], ["O", "9b", 0.1579, 0.7494, 0.6148], ["O", "9b", 0.1577, 0.4712, 0.8376], ["O", "9b", 0.1907, 0.7202, 0.2248], ["O", "9b", 0.1959, 0.7358, 0.3363]], "relaxed_in": "r²SCAN", "starting_structure": "a guess, made by putting other elements into another crystal's structure, and relaxing or resizing it with learned potentials"}, "ground_state": {"method": "r²SCAN", "program": "dft", "energy_above_hull_meV_per_atom": 0, "magnetic_order": "none"}, "notes_on_the_results": {"notes": ["The remaining notes are on the crystal's structure and ground state.", "Without spin–orbit coupling, a wide gap in r²SCAN of an oxide of Bi is typically within about 10% of the measured edge of absorption."]}, "run_times": {"this_property": ["r²SCAN DFPT Raman tensors and χ⁽²⁾ with their ground state (34 atoms, 3×3×3 k-mesh, further k-points of its own for the field's response): 4.5 min on 16 vCPUs (Intel Xeon)."]}}